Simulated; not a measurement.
{"material": "amorphous Sr₀.₇Mg₀.₃O₁ on GaN", "family": "amorphous insulators on GaN and silicon carbide", "design": {"channel": "GaN", "host": "Sr", "guest": "Mg", "share": 0.3, "nitrogen": 0}, "what": "one periodic stack of amorphous Sr₀.₇Mg₀.₃O₁ and GaN(0001), with two interfaces", "formula": "Ga120Mg17Sr40H18N120O66", "method": "Quenched from the melt with the learned potential PET-MAD, and partly relaxed in r²SCAN with the channel's inner planes held. The barriers use this stack's line-up, HSE06 edges for the channel, and dielectric-dependent PBE0 edges for the vibrating glass. The channel is two mirrored halves, whose backs are capped with hydrogen and face each other across a gap.", "check_against_measurements": {"summary": "Barriers for holes were compared with 18 photoemission values from three groups, mostly of simple oxides on GaN. A change of insulator within one group's values was 0.63 eV off, against 1.03 eV for predicting no change, but among the metal oxides alone it was hardly better than predicting no change. Barriers for electrons failed the same check (1.6 eV off, no better than no change), and oxynitrides, the interface's own dipole and the other properties are unchecked.", "properties": {"barrier for holes": {"bar": "missed, with an error in a change of 0.63 eV, where 0.5 was allowed and predicting no change gives 1.03", "least_change_taken_as_resolved": "0.65 eV"}}, "failed": {"barrier for electrons": "an error in a change of 1.63 eV, against a bar of 0.50 and 1.60 for predicting no change"}}, "known_limit": "Against 12 measured cases on GaN and SiC, ten of this method's conduction edges were within about 0.8 eV, as often high as low. MgO's was about 3 eV too low, and that of an oxide of Al and Ti 1.5 eV too high. So a change in the barrier for electrons between insulators was no better than predicting none.", "caveats": ["By our own rule, a cell is partly crystallised if its cations' strongest Bragg peak is over half a perfect crystal's. Glassy ones have 0.15 to 0.4 of it, and some lie between.", "The hybrid's gaps of these glasses can miss those of real films by about 2 eV either way. Silica's is 9.9 eV against a measured 8.9 (Afanas'ev and Stesmans, 2000), and MgO's barriers on GaN are 2.3 eV for holes and 0.1 for electrons, against a measured 1.2 and 2.8 (Supardan and colleagues, 2019)."], "quench_ps": 13.8, "partly_crystallised": false, "strongest_bragg_peak_of_the_cations": 0.187, "barriers_ev": {"electrons": 1.079, "holes": 0.398}, "r2scan_gap_at_one_k_point_ev": 1.868, "largest_force_left_ev_angstrom": 0.291, "structure_from_learned_potential": {"lattice_angstrom": [[9.567, 5.524, 0.0], [-9.567, 5.524, 0.0], [0.0, 0.0, 51.805]], "sites_fractional": [["Ga", 0.0057, 0.5009, 0.5422], ["Ga", 0.1683, 0.8324, 0.5444], ["Ga", 0.9972, 0.9902, 0.542], ["Ga", 0.1673, 0.3257, 0.5436], ["Ga", 0.3339, 0.6647, 0.5419], ["Ga", 0.3361, 0.1673, 0.5451], ["Ga", 0.5041, 0.5031, 0.5296], ["Ga", 0.666, 0.8328, 0.542], ["Ga", 0.5026, 0.9983, 0.5451], ["Ga", 0.6669, 0.3327, 0.5323], ["Ga", 0.8207, 0.6502, 0.5446], ["Ga", 0.839, 0.1723, 0.5427], ["N", 0.1689, 0.6674, 0.5293], ["N", 0.3368, 0.0022, 0.531], ["N", 0.1679, 0.1598, 0.5301], ["N", 0.3321, 0.4952, 0.5285], ["N", 0.4999, 0.8326, 0.5296], ["N", 0.4984, 0.3311, 0.5277], ["N", 0.6711, 0.6705, 0.5276], ["N", 0.8332, 0.0016, 0.5296], ["N", 0.668, 0.1652, 0.5293], ["N", 0.8368, 0.4976, 0.5283], ["N", 0.9935, 0.819, 0.5309], ["N", 0.0066, 0.3349, 0.5295], ["Ga", 0.1669, 0.6679, 0.492], ["Ga", 0.3336, 0.9997, 0.4931], ["Ga", 0.1668, 0.1655, 0.4925], ["Ga", 0.3282, 0.4994, 0.4905], ["Ga", 0.4998, 0.8334, 0.4922], ["Ga", 0.4971, 0.3292, 0.4891], ["Ga", 0.6721, 0.6721, 0.4901], ["Ga", 0.8341, 0.0007, 0.4921], ["Ga", 0.6667, 0.1623, 0.491], ["Ga", 0.8373, 0.5033, 0.4906], ["Ga", 0.0003, 0.8316, 0.4928], ["Ga", 0.0007, 0.3334, 0.492], ["N", 0.0, 0.5, 0.4791], ["N", 0.1667, 0.8333, 0.4791], ["N", 0.0, 0.0, 0.4791], ["N", 0.1667, 0.3333, 0.4791], ["N", 0.3333, 0.6667, 0.4791], ["N", 0.3333, 0.1667, 0.4791], ["N", 0.5, 0.5, 0.4791], ["N", 0.6667, 0.8333, 0.4791], ["N", 0.5, 0.0, 0.4791], ["N", 0.6667, 0.3333, 0.4791], ["N", 0.8333, 0.6667, 0.4791], ["N", 0.8333, 0.1667, 0.4791], ["Ga", 0.0, 0.5, 0.4413], ["Ga", 0.1667, 0.8333, 0.4413], ["Ga", 0.0, 0.0, 0.4413], ["Ga", 0.1667, 0.3333, 0.4413], ["Ga", 0.3333, 0.6667, 0.4413], ["Ga", 0.3333, 0.1667, 0.4413], ["Ga", 0.5, 0.5, 0.4413], ["Ga", 0.6667, 0.8333, 0.4413], ["Ga", 0.5, 0.0, 0.4413], ["Ga", 0.6667, 0.3333, 0.4413], ["Ga", 0.8333, 0.6667, 0.4413], ["Ga", 0.8333, 0.1667, 0.4413], ["N", 0.1667, 0.6667, 0.429], ["N", 0.3333, 1.0, 0.429], ["N", 0.1667, 0.1667, 0.429], ["N", 0.3333, 0.5, 0.429], ["N", 0.5, 0.8333, 0.429], ["N", 0.5, 0.3333, 0.429], ["N", 0.6667, 0.6667, 0.429], ["N", 0.8333, 1.0, 0.429], ["N", 0.6667, 0.1667, 0.429], ["N", 0.8333, 0.5, 0.429], ["N", 0.0, 0.8333, 0.429], ["N", 1.0, 0.3333, 0.429], ["Ga", 0.1667, 0.6667, 0.3912], ["Ga", 0.3333, 1.0, 0.3912], ["Ga", 0.1667, 0.1667, 0.3912], ["Ga", 0.3333, 0.5, 0.3912], ["Ga", 0.5, 0.8333, 0.3912], ["Ga", 0.5, 0.3333, 0.3912], ["Ga", 0.6667, 0.6667, 0.3912], ["Ga", 0.8333, 1.0, 0.3912], ["Ga", 0.6667, 0.1667, 0.3912], ["Ga", 0.8333, 0.5, 0.3912], ["Ga", 0.0, 0.8333, 0.3912], ["Ga", 1.0, 0.3333, 0.3912], ["N", 0.0, 0.5, 0.3788], ["N", 0.1667, 0.8333, 0.3788], ["N", 0.0, 0.0, 0.3788], ["N", 0.1667, 0.3333, 0.3788], ["N", 0.3333, 0.6667, 0.3788], ["N", 0.3333, 0.1667, 0.3788], ["N", 0.5, 0.5, 0.3788], ["N", 0.6667, 0.8333, 0.3788], ["N", 0.5, 0.0, 0.3788], ["N", 0.6667, 0.3333, 0.3788], ["N", 0.8333, 0.6667, 0.3788], ["N", 0.8333, 0.1667, 0.3788], ["Ga", 0.0, 0.5, 0.3411], ["Ga", 0.1667, 0.8333, 0.3411], ["Ga", 0.0, 0.0, 0.3411], ["Ga", 0.1667, 0.3333, 0.3411], ["Ga", 0.3333, 0.6667, 0.3411], ["Ga", 0.3333, 0.1667, 0.3411], ["Ga", 0.5, 0.5, 0.3411], ["Ga", 0.6667, 0.8333, 0.3411], ["Ga", 0.5, 0.0, 0.3411], ["Ga", 0.6667, 0.3333, 0.3411], ["Ga", 0.8333, 0.6667, 0.3411], ["Ga", 0.8333, 0.1667, 0.3411], ["N", 0.1667, 0.6667, 0.3287], ["N", 0.3333, 1.0, 0.3287], ["N", 0.1667, 0.1667, 0.3287], ["N", 0.3333, 0.5, 0.3287], ["N", 0.5, 0.8333, 0.3287], ["N", 0.5, 0.3333, 0.3287], ["N", 0.6667, 0.6667, 0.3287], ["N", 0.8333, 1.0, 0.3287], ["N", 0.6667, 0.1667, 0.3287], ["N", 0.8333, 0.5, 0.3287], ["N", 0.0, 0.8333, 0.3287], ["N", 1.0, 0.3333, 0.3287], ["H", 0.3333, 1.0, 0.309], ["H", 0.1667, 0.1667, 0.309], ["H", 0.3333, 0.5, 0.309], ["H", 0.5, 0.8333, 0.309], ["H", 0.6667, 0.6667, 0.309], ["H", 0.6667, 0.1667, 0.309], ["H", 0.8333, 0.5, 0.309], ["H", 0.0, 0.8333, 0.309], ["H", 1.0, 0.3333, 0.309], ["Ga", 0.0037, 0.4996, 0.0003], ["Ga", 0.1656, 0.8328, 0.9978], ["Ga", 0.9981, 0.9979, 0.0011], ["Ga", 0.1683, 0.3356, 0.0004], ["Ga", 0.332, 0.6662, 0.9983], ["Ga", 0.3364, 0.17, 0.0015], ["Ga", 0.5, 0.501, 0.9997], ["Ga", 0.6639, 0.833, 0.0006], ["Ga", 0.4993, 0.0, 0.0073], ["Ga", 0.6693, 0.3348, 0.9997], ["Ga", 0.8308, 0.6673, 0.9989], ["Ga", 0.8347, 0.1651, 0.9985], ["N", 0.1685, 0.6688, 0.0119], ["N", 0.3316, 0.9995, 0.0126], ["N", 0.1669, 0.1671, 0.0127], ["N", 0.334, 0.5022, 0.0123], ["N", 0.4966, 0.8316, 0.0129], ["N", 0.5041, 0.3361, 0.0128], ["N", 0.6657, 0.6674, 0.0125], ["N", 0.8309, 0.9993, 0.0127], ["N", 0.6687, 0.1672, 0.0121], ["N", 0.8355, 0.5016, 0.0119], ["N", 0.9996, 0.831, 0.012], ["N", 0.9989, 0.3306, 0.0125], ["Ga", 0.1672, 0.6672, 0.0495], ["Ga", 0.3306, 0.9994, 0.0509], ["Ga", 0.1663, 0.167, 0.0503], ["Ga", 0.3336, 0.5003, 0.0499], ["Ga", 0.4993, 0.8307, 0.051], ["Ga", 0.5011, 0.3344, 0.0502], ["Ga", 0.667, 0.6663, 0.05], ["Ga", 0.8332, 0.0003, 0.0501], ["Ga", 0.6695, 0.1691, 0.0507], ["Ga", 0.8341, 0.501, 0.0497], ["Ga", 0.9998, 0.8324, 0.0497], ["Ga", 0.0001, 0.333, 0.05], ["N", 0.0, 0.5, 0.0625], ["N", 0.1667, 0.8333, 0.0625], ["N", 0.0, 0.0, 0.0625], ["N", 0.1667, 0.3333, 0.0625], ["N", 0.3333, 0.6667, 0.0625], ["N", 0.3333, 0.1667, 0.0625], ["N", 0.5, 0.5, 0.0625], ["N", 0.6667, 0.8333, 0.0625], ["N", 0.5, 0.0, 0.0625], ["N", 0.6667, 0.3333, 0.0625], ["N", 0.8333, 0.6667, 0.0625], ["N", 0.8333, 0.1667, 0.0625], ["Ga", 0.0, 0.5, 0.1003], ["Ga", 0.1667, 0.8333, 0.1003], ["Ga", 0.0, 0.0, 0.1003], ["Ga", 0.1667, 0.3333, 0.1003], ["Ga", 0.3333, 0.6667, 0.1003], ["Ga", 0.3333, 0.1667, 0.1003], ["Ga", 0.5, 0.5, 0.1003], ["Ga", 0.6667, 0.8333, 0.1003], ["Ga", 0.5, 0.0, 0.1003], ["Ga", 0.6667, 0.3333, 0.1003], ["Ga", 0.8333, 0.6667, 0.1003], ["Ga", 0.8333, 0.1667, 0.1003], ["N", 0.1667, 0.6667, 0.1126], ["N", 0.3333, 1.0, 0.1126], ["N", 0.1667, 0.1667, 0.1126], ["N", 0.3333, 0.5, 0.1126], ["N", 0.5, 0.8333, 0.1126], ["N", 0.5, 0.3333, 0.1126], ["N", 0.6667, 0.6667, 0.1126], ["N", 0.8333, 1.0, 0.1126], ["N", 0.6667, 0.1667, 0.1126], ["N", 0.8333, 0.5, 0.1126], ["N", 0.0, 0.8333, 0.1126], ["N", 1.0, 0.3333, 0.1126], ["Ga", 0.1667, 0.6667, 0.1504], ["Ga", 0.3333, 1.0, 0.1504], ["Ga", 0.1667, 0.1667, 0.1504], ["Ga", 0.3333, 0.5, 0.1504], ["Ga", 0.5, 0.8333, 0.1504], ["Ga", 0.5, 0.3333, 0.1504], ["Ga", 0.6667, 0.6667, 0.1504], ["Ga", 0.8333, 1.0, 0.1504], ["Ga", 0.6667, 0.1667, 0.1504], ["Ga", 0.8333, 0.5, 0.1504], ["Ga", 0.0, 0.8333, 0.1504], ["Ga", 1.0, 0.3333, 0.1504], ["N", 0.0, 0.5, 0.1628], ["N", 0.1667, 0.8333, 0.1628], ["N", 0.0, 0.0, 0.1628], ["N", 0.1667, 0.3333, 0.1628], ["N", 0.3333, 0.6667, 0.1628], ["N", 0.3333, 0.1667, 0.1628], ["N", 0.5, 0.5, 0.1628], ["N", 0.6667, 0.8333, 0.1628], ["N", 0.5, 0.0, 0.1628], ["N", 0.6667, 0.3333, 0.1628], ["N", 0.8333, 0.6667, 0.1628], ["N", 0.8333, 0.1667, 0.1628], ["Ga", 0.0, 0.5, 0.2005], ["Ga", 0.1667, 0.8333, 0.2005], ["Ga", 0.0, 0.0, 0.2005], ["Ga", 0.1667, 0.3333, 0.2005], ["Ga", 0.3333, 0.6667, 0.2005], ["Ga", 0.3333, 0.1667, 0.2005], ["Ga", 0.5, 0.5, 0.2005], ["Ga", 0.6667, 0.8333, 0.2005], ["Ga", 0.5, 0.0, 0.2005], ["Ga", 0.6667, 0.3333, 0.2005], ["Ga", 0.8333, 0.6667, 0.2005], ["Ga", 0.8333, 0.1667, 0.2005], ["N", 0.1667, 0.6667, 0.2129], ["N", 0.3333, 1.0, 0.2129], ["N", 0.1667, 0.1667, 0.2129], ["N", 0.3333, 0.5, 0.2129], ["N", 0.5, 0.8333, 0.2129], ["N", 0.5, 0.3333, 0.2129], ["N", 0.6667, 0.6667, 0.2129], ["N", 0.8333, 1.0, 0.2129], ["N", 0.6667, 0.1667, 0.2129], ["N", 0.8333, 0.5, 0.2129], ["N", 0.0, 0.8333, 0.2129], ["N", 1.0, 0.3333, 0.2129], ["H", 0.3333, 1.0, 0.2326], ["H", 0.1667, 0.1667, 0.2326], ["H", 0.3333, 0.5, 0.2326], ["H", 0.5, 0.8333, 0.2326], ["H", 0.6667, 0.6667, 0.2326], ["H", 0.6667, 0.1667, 0.2326], ["H", 0.8333, 0.5, 0.2326], ["H", 0.0, 0.8333, 0.2326], ["H", 1.0, 0.3333, 0.2326], ["O", 0.5836, 0.9735, 0.7268], ["Sr", 0.4343, 0.5659, 0.8775], ["Mg", 0.007, 0.4401, 0.8984], ["Mg", 0.0771, 0.2263, 0.9027], ["O", 0.5642, 0.8114, 0.8664], ["O", 0.816, 0.1023, 0.68], ["O", 0.176, 0.4468, 0.9147], ["O", 0.1568, 0.1215, 0.9188], ["Sr", 0.7907, 0.7464, 0.6083], ["Mg", 0.5054, 0.8011, 0.9399], ["Sr", 0.6906, 0.8914, 0.7587], ["O", 0.1396, 0.0945, 0.7112], ["Sr", 0.3422, 0.5192, 0.6548], ["O", 0.1672, 0.977, 0.6395], ["Sr", 0.2249, 0.1097, 0.7606], ["Sr", 0.9409, 0.8861, 0.8058], ["O", 0.0034, 0.4887, 0.9649], ["O", 0.1365, 0.2907, 0.6451], ["Sr", 0.877, 0.4976, 0.7664], ["O", 0.9549, 0.274, 0.8138], ["Sr", 0.7961, 0.8755, 0.8783], ["O", 0.192, 0.5685, 0.7762], ["Mg", 0.2019, 0.296, 0.7159], ["O", 0.5089, 0.2766, 0.917], ["O", 0.654, 0.8375, 0.9655], ["O", 0.1931, 0.3227, 0.5781], ["Sr", 0.4624, 0.9579, 0.8754], ["O", 0.2942, 0.3497, 0.7521], ["O", 0.4881, 0.9461, 0.9231], ["O", 0.5368, 0.606, 0.6244], ["Sr", 0.5117, 0.81, 0.8235], ["O", 0.8545, 0.9839, 0.6238], ["O", 0.6723, 0.3347, 0.7971], ["Sr", 0.7181, 0.0861, 0.6388], ["O", 0.3089, 0.4889, 0.8317], ["Sr", 0.087, 0.7548, 0.8556], ["O", 0.6739, 0.8219, 0.577], ["Sr", 0.9874, 0.3464, 0.67], ["Sr", 0.0178, 0.2492, 0.7682], ["O", 0.166, 0.8719, 0.8976], ["Mg", 0.8447, 0.5028, 0.9524], ["O", 0.1239, 0.7905, 0.7397], ["Sr", 0.5922, 0.8486, 0.6923], ["O", 0.9827, 0.4864, 0.8635], ["Sr", 0.2011, 0.7962, 0.7835], ["O", 0.619, 0.7058, 0.7941], ["Mg", 0.4954, 0.2669, 0.8794], ["O", 0.9954, 0.5087, 0.5773], ["Mg", 0.6016, 0.2228, 0.7639], ["O", 0.849, 0.1882, 0.578], ["O", 0.9436, 0.9931, 0.7644], ["O", 0.9127, 0.2421, 0.9104], ["Mg", 0.8273, 0.0086, 0.5873], ["O", 0.1725, 0.3373, 0.9642], ["O", 0.0417, 0.3448, 0.7193], ["Mg", 0.1688, 0.1661, 0.9547], ["Mg", 0.1677, 0.0455, 0.8853], ["Mg", 0.8273, 0.9862, 0.9501], ["O", 0.9569, 0.677, 0.7993], ["Mg", 0.1697, 0.6612, 0.5918], ["Sr", 0.2294, 0.5789, 0.7267], ["Sr", 0.3347, 0.0338, 0.9321], ["Sr", 0.1379, 0.1166, 0.606], ["O", 0.5568, 0.4452, 0.8614], ["O", 0.3278, 0.1231, 0.8622], ["O", 0.1844, 0.0687, 0.8061], ["O", 0.7813, 0.2038, 0.7651], ["Mg", 0.7611, 0.2114, 0.8023], ["Sr", 0.2422, 0.8069, 0.6556], ["Sr", 0.3569, 0.9476, 0.7219], ["O", 0.4996, 0.5, 0.9641], ["O", 0.2071, 0.6169, 0.6275], ["Sr", 0.8329, 0.2036, 0.8572], ["O", 0.471, 0.9393, 0.6391], ["Sr", 0.3761, 0.5167, 0.7872], ["O", 0.7324, 0.5626, 0.5753], ["Sr", 0.4439, 0.4706, 0.5872], ["O", 0.1903, 0.8349, 0.5793], ["Sr", 0.6822, 0.1906, 0.9254], ["O", 0.8581, 0.7304, 0.8533], ["O", 0.2983, 0.8275, 0.8295], ["O", 0.5344, 0.0116, 0.5794], ["O", 0.4941, 0.6378, 0.922], ["O", 0.3425, 0.183, 0.9664], ["O", 0.8135, 0.6546, 0.9631], ["Sr", 0.0361, 0.0611, 0.6651], ["Sr", 0.1108, 0.5132, 0.8232], ["Sr", 0.4268, 0.0961, 0.8184], ["O", 0.321, 0.6343, 0.5763], ["Sr", 0.7711, 0.2046, 0.7186], ["O", 0.6728, 0.3654, 0.7361], ["Mg", 0.5097, 0.3409, 0.9509], ["O", 0.9972, 0.0059, 0.9659], ["O", 0.0329, 0.1113, 0.8707], ["Sr", 0.1762, 0.6749, 0.9347], ["Sr", 0.3649, 0.0204, 0.6058], ["O", 0.8377, 0.1609, 0.9629], ["O", 0.6967, 0.7461, 0.7225], ["Sr", 0.9587, 0.8676, 0.7274], ["O", 0.6371, 0.0597, 0.8248], ["Mg", 0.6569, 0.6793, 0.9455], ["Sr", 0.0551, 0.3705, 0.6069], ["Sr", 0.9933, 0.8349, 0.9342], ["Sr", 0.5462, 0.492, 0.7251], ["O", 0.3793, 0.2117, 0.5795], ["Mg", 0.0047, 0.3285, 0.9478], ["O", 0.1766, 0.845, 0.9629], ["O", 0.7973, 0.8487, 0.9228], ["Sr", 0.4884, 0.7916, 0.606], ["O", 0.6737, 0.3361, 0.9641], ["O", 0.9728, 0.9684, 0.5765], ["O", 0.9242, 0.5376, 0.9179], ["O", 0.6449, 0.2143, 0.8776], ["O", 0.3518, 0.4676, 0.6996], ["O", 0.8439, 0.3318, 0.6327], ["Mg", 0.3364, 0.5039, 0.9443], ["Sr", 0.7611, 0.3562, 0.5929], ["Sr", 0.2075, 0.2347, 0.8377], ["Sr", 0.6945, 0.5518, 0.8209], ["Sr", 0.7772, 0.5039, 0.8808], ["O", 0.3321, 0.7563, 0.6939], ["O", 0.4112, 0.061, 0.768], ["O", 0.3432, 0.6693, 0.9629]]}, "structure_after_r2scan": {"lattice_angstrom": [[9.567, 5.524, 0.0], [-9.567, 5.524, 0.0], [0.0, 0.0, 51.805]], "sites_fractional": [["Ga", 0.0065, 0.5021, 0.542], ["Ga", 0.1698, 0.8335, 0.5445], ["Ga", 0.9974, 0.9906, 0.5421], ["Ga", 0.1677, 0.3265, 0.5434], ["Ga", 0.335, 0.6654, 0.5419], ["Ga", 0.3361, 0.167, 0.5449], ["Ga", 0.5053, 0.5038, 0.5299], ["Ga", 0.6663, 0.833, 0.5422], ["Ga", 0.5035, 0.9987, 0.5454], ["Ga", 0.6673, 0.3334, 0.5329], ["Ga", 0.8222, 0.6514, 0.5444], ["Ga", 0.8399, 0.1728, 0.5427], ["N", 0.1701, 0.6685, 0.5293], ["N", 0.3378, 0.0026, 0.531], ["N", 0.168, 0.1601, 0.53], ["N", 0.3332, 0.496, 0.5285], ["N", 0.5008, 0.8334, 0.5296], ["N", 0.4987, 0.3315, 0.5278], ["N", 0.672, 0.6712, 0.5277], ["N", 0.8336, 0.0019, 0.5296], ["N", 0.6685, 0.1659, 0.5295], ["N", 0.8373, 0.4981, 0.5283], ["N", 0.995, 0.8202, 0.5309], ["N", 0.0069, 0.3357, 0.5295], ["Ga", 0.1672, 0.6681, 0.4921], ["Ga", 0.3337, 0.9997, 0.4932], ["Ga", 0.1667, 0.1654, 0.4925], ["Ga", 0.3284, 0.4995, 0.4907], ["Ga", 0.5, 0.8337, 0.4923], ["Ga", 0.4972, 0.3292, 0.4894], ["Ga", 0.6723, 0.6724, 0.4902], ["Ga", 0.8341, 0.0008, 0.4922], ["Ga", 0.6666, 0.1624, 0.4913], ["Ga", 0.8373, 0.5032, 0.4908], ["Ga", 0.0004, 0.8316, 0.493], ["Ga", 0.0008, 0.3336, 0.4921], ["N", 0.0, 0.5, 0.4791], ["N", 0.1667, 0.8333, 0.4791], ["N", 0.0, 0.0, 0.4791], ["N", 0.1667, 0.3333, 0.4791], ["N", 0.3333, 0.6667, 0.4791], ["N", 0.3333, 0.1667, 0.4791], ["N", 0.5, 0.5, 0.4791], ["N", 0.6667, 0.8333, 0.4791], ["N", 0.5, 0.0, 0.4791], ["N", 0.6667, 0.3333, 0.4791], ["N", 0.8333, 0.6667, 0.4791], ["N", 0.8333, 0.1667, 0.4791], ["Ga", 0.0, 0.5, 0.4413], ["Ga", 0.1667, 0.8333, 0.4413], ["Ga", 0.0, 0.0, 0.4413], ["Ga", 0.1667, 0.3333, 0.4413], ["Ga", 0.3333, 0.6667, 0.4413], ["Ga", 0.3333, 0.1667, 0.4413], ["Ga", 0.5, 0.5, 0.4413], ["Ga", 0.6667, 0.8333, 0.4413], ["Ga", 0.5, 0.0, 0.4413], ["Ga", 0.6667, 0.3333, 0.4413], ["Ga", 0.8333, 0.6667, 0.4413], ["Ga", 0.8333, 0.1667, 0.4413], ["N", 0.1667, 0.6667, 0.429], ["N", 0.3333, 1.0, 0.429], ["N", 0.1667, 0.1667, 0.429], ["N", 0.3333, 0.5, 0.429], ["N", 0.5, 0.8333, 0.429], ["N", 0.5, 0.3333, 0.429], ["N", 0.6667, 0.6667, 0.429], ["N", 0.8333, 1.0, 0.429], ["N", 0.6667, 0.1667, 0.429], ["N", 0.8333, 0.5, 0.429], ["N", 0.0, 0.8333, 0.429], ["N", 1.0, 0.3333, 0.429], ["Ga", 0.1667, 0.6667, 0.3912], ["Ga", 0.3333, 1.0, 0.3912], ["Ga", 0.1667, 0.1667, 0.3912], ["Ga", 0.3333, 0.5, 0.3912], ["Ga", 0.5, 0.8333, 0.3912], ["Ga", 0.5, 0.3333, 0.3912], ["Ga", 0.6667, 0.6667, 0.3912], ["Ga", 0.8333, 1.0, 0.3912], ["Ga", 0.6667, 0.1667, 0.3912], ["Ga", 0.8333, 0.5, 0.3912], ["Ga", 0.0, 0.8333, 0.3912], ["Ga", 1.0, 0.3333, 0.3912], ["N", 0.0, 0.5, 0.3788], ["N", 0.1667, 0.8333, 0.3788], ["N", 0.0, 0.0, 0.3788], ["N", 0.1667, 0.3333, 0.3788], ["N", 0.3333, 0.6667, 0.3788], ["N", 0.3333, 0.1667, 0.3788], ["N", 0.5, 0.5, 0.3788], ["N", 0.6667, 0.8333, 0.3788], ["N", 0.5, 0.0, 0.3788], ["N", 0.6667, 0.3333, 0.3788], ["N", 0.8333, 0.6667, 0.3788], ["N", 0.8333, 0.1667, 0.3788], ["Ga", 0.0, 0.5, 0.3411], ["Ga", 0.1667, 0.8333, 0.3411], ["Ga", 0.0, 0.0, 0.3411], ["Ga", 0.1667, 0.3333, 0.3411], ["Ga", 0.3333, 0.6667, 0.3411], ["Ga", 0.3333, 0.1667, 0.3411], ["Ga", 0.5, 0.5, 0.3411], ["Ga", 0.6667, 0.8333, 0.3411], ["Ga", 0.5, 0.0, 0.3411], ["Ga", 0.6667, 0.3333, 0.3411], ["Ga", 0.8333, 0.6667, 0.3411], ["Ga", 0.8333, 0.1667, 0.3411], ["N", 0.1667, 0.6667, 0.3287], ["N", 0.3333, 1.0, 0.3287], ["N", 0.1667, 0.1667, 0.3287], ["N", 0.3333, 0.5, 0.3287], ["N", 0.5, 0.8333, 0.3287], ["N", 0.5, 0.3333, 0.3287], ["N", 0.6667, 0.6667, 0.3287], ["N", 0.8333, 1.0, 0.3287], ["N", 0.6667, 0.1667, 0.3287], ["N", 0.8333, 0.5, 0.3287], ["N", 0.0, 0.8333, 0.3287], ["N", 1.0, 0.3333, 0.3287], ["H", 0.3333, 1.0, 0.309], ["H", 0.1667, 0.1667, 0.309], ["H", 0.3333, 0.5, 0.309], ["H", 0.5, 0.8333, 0.309], ["H", 0.6667, 0.6667, 0.309], ["H", 0.6667, 0.1667, 0.309], ["H", 0.8333, 0.5, 0.309], ["H", 0.0, 0.8333, 0.309], ["H", 1.0, 0.3333, 0.309], ["Ga", 0.0008, 0.4994, 0.0001], ["Ga", 0.163, 0.8325, 0.9976], ["Ga", 0.9961, 0.9966, 0.0008], ["Ga", 0.1658, 0.3359, 0.0005], ["Ga", 0.3299, 0.665, 0.9988], ["Ga", 0.334, 0.1694, 0.0011], ["Ga", 0.4978, 0.4999, 0.9995], ["Ga", 0.6619, 0.8322, 0.0006], ["Ga", 0.4977, 0.9996, 0.0069], ["Ga", 0.6672, 0.3341, 0.9992], ["Ga", 0.8282, 0.667, 0.9988], ["Ga", 0.8331, 0.1645, 0.9984], ["N", 0.1663, 0.6684, 0.0119], ["N", 0.33, 0.9992, 0.0124], ["N", 0.1646, 0.1666, 0.0126], ["N", 0.3326, 0.5012, 0.0125], ["N", 0.4952, 0.8315, 0.0129], ["N", 0.5022, 0.3351, 0.0126], ["N", 0.6634, 0.6666, 0.0124], ["N", 0.8294, 0.9986, 0.0126], ["N", 0.6672, 0.167, 0.0119], ["N", 0.8327, 0.5012, 0.0118], ["N", 0.9973, 0.8303, 0.012], ["N", 0.9967, 0.3308, 0.0125], ["Ga", 0.1667, 0.6672, 0.0494], ["Ga", 0.3304, 0.9994, 0.0506], ["Ga", 0.1659, 0.1669, 0.0501], ["Ga", 0.3335, 0.5001, 0.0499], ["Ga", 0.4992, 0.8308, 0.0508], ["Ga", 0.5009, 0.3344, 0.0499], ["Ga", 0.6666, 0.6662, 0.0498], ["Ga", 0.8331, 0.0002, 0.0499], ["Ga", 0.6693, 0.1691, 0.0504], ["Ga", 0.8337, 0.5009, 0.0495], ["Ga", 0.9993, 0.8323, 0.0496], ["Ga", 0.9997, 0.3331, 0.0499], ["N", 0.0, 0.5, 0.0625], ["N", 0.1667, 0.8333, 0.0625], ["N", 0.0, 0.0, 0.0625], ["N", 0.1667, 0.3333, 0.0625], ["N", 0.3333, 0.6667, 0.0625], ["N", 0.3333, 0.1667, 0.0625], ["N", 0.5, 0.5, 0.0625], ["N", 0.6667, 0.8333, 0.0625], ["N", 0.5, 0.0, 0.0625], ["N", 0.6667, 0.3333, 0.0625], ["N", 0.8333, 0.6667, 0.0625], ["N", 0.8333, 0.1667, 0.0625], ["Ga", 0.0, 0.5, 0.1003], ["Ga", 0.1667, 0.8333, 0.1003], ["Ga", 0.0, 0.0, 0.1003], ["Ga", 0.1667, 0.3333, 0.1003], ["Ga", 0.3333, 0.6667, 0.1003], ["Ga", 0.3333, 0.1667, 0.1003], ["Ga", 0.5, 0.5, 0.1003], ["Ga", 0.6667, 0.8333, 0.1003], ["Ga", 0.5, 0.0, 0.1003], ["Ga", 0.6667, 0.3333, 0.1003], ["Ga", 0.8333, 0.6667, 0.1003], ["Ga", 0.8333, 0.1667, 0.1003], ["N", 0.1667, 0.6667, 0.1126], ["N", 0.3333, 1.0, 0.1126], ["N", 0.1667, 0.1667, 0.1126], ["N", 0.3333, 0.5, 0.1126], ["N", 0.5, 0.8333, 0.1126], ["N", 0.5, 0.3333, 0.1126], ["N", 0.6667, 0.6667, 0.1126], ["N", 0.8333, 1.0, 0.1126], ["N", 0.6667, 0.1667, 0.1126], ["N", 0.8333, 0.5, 0.1126], ["N", 0.0, 0.8333, 0.1126], ["N", 1.0, 0.3333, 0.1126], ["Ga", 0.1667, 0.6667, 0.1504], ["Ga", 0.3333, 1.0, 0.1504], ["Ga", 0.1667, 0.1667, 0.1504], ["Ga", 0.3333, 0.5, 0.1504], ["Ga", 0.5, 0.8333, 0.1504], ["Ga", 0.5, 0.3333, 0.1504], ["Ga", 0.6667, 0.6667, 0.1504], ["Ga", 0.8333, 1.0, 0.1504], ["Ga", 0.6667, 0.1667, 0.1504], ["Ga", 0.8333, 0.5, 0.1504], ["Ga", 0.0, 0.8333, 0.1504], ["Ga", 1.0, 0.3333, 0.1504], ["N", 0.0, 0.5, 0.1628], ["N", 0.1667, 0.8333, 0.1628], ["N", 0.0, 0.0, 0.1628], ["N", 0.1667, 0.3333, 0.1628], ["N", 0.3333, 0.6667, 0.1628], ["N", 0.3333, 0.1667, 0.1628], ["N", 0.5, 0.5, 0.1628], ["N", 0.6667, 0.8333, 0.1628], ["N", 0.5, 0.0, 0.1628], ["N", 0.6667, 0.3333, 0.1628], ["N", 0.8333, 0.6667, 0.1628], ["N", 0.8333, 0.1667, 0.1628], ["Ga", 0.0, 0.5, 0.2005], ["Ga", 0.1667, 0.8333, 0.2005], ["Ga", 0.0, 0.0, 0.2005], ["Ga", 0.1667, 0.3333, 0.2005], ["Ga", 0.3333, 0.6667, 0.2005], ["Ga", 0.3333, 0.1667, 0.2005], ["Ga", 0.5, 0.5, 0.2005], ["Ga", 0.6667, 0.8333, 0.2005], ["Ga", 0.5, 0.0, 0.2005], ["Ga", 0.6667, 0.3333, 0.2005], ["Ga", 0.8333, 0.6667, 0.2005], ["Ga", 0.8333, 0.1667, 0.2005], ["N", 0.1667, 0.6667, 0.2129], ["N", 0.3333, 1.0, 0.2129], ["N", 0.1667, 0.1667, 0.2129], ["N", 0.3333, 0.5, 0.2129], ["N", 0.5, 0.8333, 0.2129], ["N", 0.5, 0.3333, 0.2129], ["N", 0.6667, 0.6667, 0.2129], ["N", 0.8333, 1.0, 0.2129], ["N", 0.6667, 0.1667, 0.2129], ["N", 0.8333, 0.5, 0.2129], ["N", 0.0, 0.8333, 0.2129], ["N", 1.0, 0.3333, 0.2129], ["H", 0.3333, 1.0, 0.2326], ["H", 0.1667, 0.1667, 0.2326], ["H", 0.3333, 0.5, 0.2326], ["H", 0.5, 0.8333, 0.2326], ["H", 0.6667, 0.6667, 0.2326], ["H", 0.6667, 0.1667, 0.2326], ["H", 0.8333, 0.5, 0.2326], ["H", 0.0, 0.8333, 0.2326], ["H", 1.0, 0.3333, 0.2326], ["O", 0.5575, 0.0239, 0.7258], ["Sr", 0.4309, 0.5588, 0.877], ["Mg", 0.9903, 0.4475, 0.8988], ["Mg", 0.0673, 0.2429, 0.9021], ["O", 0.5436, 0.8034, 0.8666], ["O", 0.8043, 0.1193, 0.6805], ["O", 0.1607, 0.4522, 0.9158], ["O", 0.1515, 0.1432, 0.9186], ["Sr", 0.7888, 0.7453, 0.6085], ["Mg", 0.4972, 0.7951, 0.9406], ["Sr", 0.6631, 0.9458, 0.7597], ["O", 0.1295, 0.1115, 0.7092], ["Sr", 0.343, 0.5147, 0.654], ["O", 0.1724, 0.9832, 0.6391], ["Sr", 0.1878, 0.1058, 0.7641], ["Sr", 0.8852, 0.8661, 0.8003], ["O", 0.9966, 0.4891, 0.9649], ["O", 0.1377, 0.2918, 0.6439], ["Sr", 0.8592, 0.5119, 0.7675], ["O", 0.9463, 0.2991, 0.8124], ["Sr", 0.7832, 0.8969, 0.8779], ["O", 0.183, 0.5913, 0.7746], ["Mg", 0.1905, 0.308, 0.7166], ["O", 0.4989, 0.2678, 0.9165], ["O", 0.6501, 0.8351, 0.9654], ["O", 0.1931, 0.3248, 0.5778], ["Sr", 0.4184, 0.9241, 0.877], ["O", 0.2661, 0.3557, 0.7535], ["O", 0.459, 0.9282, 0.9245], ["O", 0.5367, 0.6054, 0.6237], ["Sr", 0.5028, 0.8125, 0.8234], ["O", 0.8538, 0.9851, 0.6241], ["O", 0.6514, 0.34, 0.7978], ["Sr", 0.7199, 0.0918, 0.6386], ["O", 0.2967, 0.488, 0.831], ["Sr", 0.0909, 0.843, 0.8456], ["O", 0.6728, 0.8224, 0.5772], ["Sr", 0.989, 0.3519, 0.6702], ["Sr", 0.0087, 0.2841, 0.7664], ["O", 0.1554, 0.8926, 0.8944], ["Mg", 0.8395, 0.5038, 0.9518], ["O", 0.0876, 0.8536, 0.7458], ["Sr", 0.5626, 0.8857, 0.693], ["O", 0.9493, 0.4708, 0.8638], ["Sr", 0.1835, 0.8141, 0.7843], ["O", 0.6111, 0.7125, 0.7936], ["Mg", 0.4966, 0.2673, 0.8784], ["O", 0.9977, 0.5115, 0.5771], ["Mg", 0.5793, 0.2403, 0.763], ["O", 0.8497, 0.1891, 0.578], ["O", 0.9164, 0.0273, 0.7642], ["O", 0.8976, 0.2497, 0.9105], ["Mg", 0.8267, 0.0087, 0.5875], ["O", 0.1657, 0.3388, 0.9646], ["O", 0.0319, 0.3657, 0.7179], ["Mg", 0.162, 0.1689, 0.9548], ["Mg", 0.1647, 0.0733, 0.8852], ["Mg", 0.8239, 0.983, 0.95], ["O", 0.9421, 0.6724, 0.8028], ["Mg", 0.1729, 0.6626, 0.5916], ["Sr", 0.2277, 0.5934, 0.7264], ["Sr", 0.3187, 0.0338, 0.9308], ["Sr", 0.1395, 0.1198, 0.6055], ["O", 0.576, 0.4558, 0.8635], ["O", 0.3142, 0.1486, 0.8598], ["O", 0.1366, 0.021, 0.8091], ["O", 0.7688, 0.2329, 0.7627], ["Mg", 0.7542, 0.2299, 0.8002], ["Sr", 0.2341, 0.8088, 0.6554], ["Sr", 0.3172, 0.9779, 0.7223], ["O", 0.4948, 0.497, 0.964], ["O", 0.2106, 0.619, 0.6273], ["Sr", 0.8151, 0.2145, 0.8558], ["O", 0.4718, 0.9351, 0.6413], ["Sr", 0.3615, 0.5324, 0.7869], ["O", 0.7329, 0.5637, 0.575], ["Sr", 0.444, 0.4717, 0.5867], ["O", 0.1935, 0.8369, 0.5794], ["Sr", 0.6619, 0.1756, 0.9237], ["O", 0.8416, 0.7598, 0.8507], ["O", 0.293, 0.8354, 0.8297], ["O", 0.5346, 0.0118, 0.5797], ["O", 0.4855, 0.633, 0.9221], ["O", 0.3362, 0.1824, 0.9661], ["O", 0.8079, 0.6549, 0.9631], ["Sr", 0.0398, 0.0662, 0.6641], ["Sr", 0.0986, 0.5351, 0.8254], ["Sr", 0.4324, 0.1075, 0.8189], ["O", 0.3249, 0.6372, 0.5763], ["Sr", 0.7548, 0.2422, 0.7167], ["O", 0.6565, 0.3966, 0.7371], ["Mg", 0.5044, 0.3383, 0.9502], ["O", 0.994, 0.0026, 0.9656], ["O", 0.021, 0.1278, 0.8705], ["Sr", 0.1775, 0.6781, 0.9352], ["Sr", 0.3667, 0.0218, 0.6063], ["O", 0.8353, 0.158, 0.9629], ["O", 0.6565, 0.7813, 0.7241], ["Sr", 0.9214, 0.9071, 0.7266], ["O", 0.6333, 0.0576, 0.8177], ["Mg", 0.6507, 0.6758, 0.9451], ["Sr", 0.0554, 0.3727, 0.607], ["Sr", 0.9859, 0.8302, 0.9327], ["Sr", 0.5351, 0.5261, 0.7271], ["O", 0.3779, 0.2095, 0.5794], ["Mg", 0.9973, 0.3304, 0.9476], ["O", 0.169, 0.8453, 0.9628], ["O", 0.7902, 0.847, 0.922], ["Sr", 0.4884, 0.7912, 0.6071], ["O", 0.6693, 0.3348, 0.9635], ["O", 0.9723, 0.9692, 0.5764], ["O", 0.9273, 0.5625, 0.9182], ["O", 0.6009, 0.1629, 0.8761], ["O", 0.3385, 0.4811, 0.6998], ["O", 0.8458, 0.3388, 0.632], ["Mg", 0.3286, 0.5008, 0.9445], ["Sr", 0.7623, 0.3583, 0.5922], ["Sr", 0.1697, 0.227, 0.834], ["Sr", 0.6773, 0.5509, 0.8216], ["Sr", 0.8062, 0.5677, 0.8797], ["O", 0.2979, 0.7834, 0.6976], ["O", 0.391, 0.0807, 0.7695], ["O", 0.3385, 0.6652, 0.9638]]}, "definitions": "The barrier for holes is the channel's valence edge less the insulator's, and that for electrons is the insulator's conduction edge less the channel's. By our own rule, the glass's valence edge passes over one filled level for every 20 anions, which in oxides usually puts it 0.2 to 0.7 eV under the highest, and with nitrogen can put it further. Its conduction edge passes over up to as many empty levels that are spread over fewer than ten atoms.", "run_times": ["r²SCAN and HSE06 on the channel's crystal (4 atoms): 11 s on 16 vCPUs (Intel Xeon).", "melt, quench and vibrations of the glass with PET-MAD, 6 runs (108 atoms): 1,718 to 2,074 s each on 4 vCPUs (AMD EPYC).", "r²SCAN relaxation of the glass in the DFT code, 6 runs (108 atoms): 118 to 768 s each on 16 vCPUs (AMD EPYC, Intel Xeon).", "levels of the glass in the DFT code, once with HSE06 and twice with dielectric-dependent PBE0, 6 runs (108 atoms): 316 to 507 s each on 16 vCPUs (AMD EPYC, Intel Xeon).", "melt and quench of the insulator on the channel with PET-MAD, 10 runs (291 atoms): 641 to 1,839 s each on 16 vCPUs (AMD EPYC, Intel Xeon).", "r²SCAN relaxation of the stack in the DFT code, 10 runs (381 atoms): 611 to 1,734 s each on 16 vCPUs (AMD EPYC, Intel Xeon)."]}